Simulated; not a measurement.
{"material": "LaSn₃ on ZnS(110)", "family": "metallic compounds on III–V and II–VI semiconductors", "design": {"semiconductor": "ZnS", "face": "(110)", "contact": "LaSn3"}, "name": "LaSn₃ on ZnS(110)", "semiconductor": "ZnS", "semiconductor_face": "(110)", "contact": "LaSn3", "contact_structure": "relaxed from COD 5910073", "contact_space_group": "Pm-3m", "spin": "none, so any magnetic order is left out", "terminating_element": null, "segregated_element": null, "method": "Periodic cells of alternating semiconductor and contact, each with two interfaces and its own orientation of the contact, which takes the strain. The learned potential PET-MAD chose each cell's endings and arrangement. Our DFT code then relaxed all but the semiconductor's middle in r²SCAN (PAW, 480 eV). A barrier joins r²SCAN's Fermi level to the bulk's HSE06 band edges through the electrostatic potential in that middle, with spin–orbit coupling in the valence edge. It and the interface energy are means of the cell's two interfaces. The interface energy is against the bulk semiconductor and the strained contact, whose strain energy is the learned potential's, at the chemical potentials given, which are in the middle of any range that is left free, and against the pure element for any added atoms. That with no reservoir has each cell at the potentials that favour it least, of those that the two crystals allow. A relaxation has settled once its forces are under 0.12 eV/Å and the next step promises under 0.03 eV, or once they are under 0.35 eV/Å and two steps have gained under 0.03 eV.", "check_against_measurements": {"summary": "This method failed its comparison with measurements on such contacts. Against 47 published barriers of cleanly laid contacts on III–V crystals, nearly all pure metals and two on an antimony-covered face, it was 0.30 eV off (root mean square), and 0.19 eV too low on average. The difference between two contacts on one crystal was 0.22 eV off, which is worse than the 0.17 eV of predicting none, though the difference between two semiconductors under one metal did beat that. These compounds, the ordered alloys and interface energies are unchecked. So these values are this method's, and aren't known to be a real contact's.", "properties": {}}, "notes": ["every interface is clean and at 0 K; the search lets the outer 3 to 4 Å of each crystal mix, which for a reactive metal can take up most or all of the contact, as that may be only 11 Å thick", "the search is short and can miss the lowest arrangement, and the barriers have no image lowering or band bending", "the k-mesh is shifted to leave out the zone's centre, so states at a band's very edge aren't sampled; a negative barrier means that the Fermi level lies in the band, and its size is rough", "VASP supplied the band edges' small steps from the k-mesh to the true extrema, and the spin–orbit shift", "the comparison with measurements above has no II–VI crystal; in a separate one, electron barriers on ZnS, ZnTe and CdTe were nearly 0.4 eV too low"], "caution": "Some of these results are doubtful; see the notes after them.", "electron_barrier_eV": 1.38, "hole_barrier_eV": 1.97, "hse06_band_gap_eV": 3.36, "interface_energy_J_per_m2": -0.86, "interface_energy_with_no_reservoir_J_per_m2": 0.65, "values_are": "means over the cells", "cells_without_a_result": 0, "barrier_standard_error_eV": 0.23, "barrier_standard_error_is": "from the difference between a cell's two interfaces", "chemical_potentials_against_the_elements_eV": {"Zn": -0.98, "S": -0.98, "La": -1.31, "Sn": -0.44}, "cells": [{"contact_face": "(110)", "contact_strains_percent": [-2.8, -2.8], "area_angstrom2": 61.6, "formula": "La13S42Sn26Zn36", "electron_barrier_eV": 1.38, "hole_barrier_eV": 1.97, "interface_energy_J_per_m2": -0.86, "rough_electron_barriers_at_the_semiconductors_upper_and_lower_faces_from_the_field_in_its_middle_eV": [1.16, 1.61], "k_mesh": [4, 4, 1], "largest_force_eV_per_angstrom": 0.096, "relaxation_settled": true, "thickest_mixed_layer_angstrom": 2.5, "contact_atoms": 39, "contact_atoms_over_3.6_angstrom_from_the_semiconductors": 28, "structure_from_the_learned_potential": {"lattice_angstrom": [[3.81, 5.388, 0.0], [-7.62, 5.388, 0.0], [-0.551, 3.065, 43.701]], "species": ["Sn", "Sn", "Sn", "Sn", "Sn", "Sn", "La", "La", "La", "S", "S", "S", "S", "S", "Zn", "Zn", "S", "Zn", "Zn", "Zn", "Zn", "S", "S", "S", "S", "S", "S", "Zn", "Zn", "Zn", "S", "S", "S", "Zn", "Zn", "Zn", "S", "S", "S", "Zn", "Zn", "Zn", "S", "S", "S", "Zn", "Zn", "Zn", "S", "S", "S", "Zn", "Zn", "Zn", "S", "S", "S", "Zn", "Zn", "Zn", "S", "S", "S", "Zn", "Zn", "Zn", "S", "S", "S", "Zn", "Zn", "Zn", "Zn", "S", "Zn", "Zn", "S", "S", "Zn", "S", "S", "S", "La", "Zn", "La", "S", "S", "S", "Zn", "Sn", "Sn", "La", "La", "Sn", "Sn", "Sn", "Sn", "Sn", "Sn", "La", "La", "Sn", "Sn", "Sn", "Sn", "Sn", "Sn", "La", "La", "Sn", "Sn", "Sn", "Sn", "Sn", "Sn", "La", "La"], "cartesian_positions_angstrom": [[-2.225, 4.181, -15.164], [2.37, 4.806, -15.062], [-0.285, 6.868, -15.066], [0.55, 2.14, -15.044], [-4.647, 5.839, -14.442], [-2.797, 8.508, -14.488], [-1.823, 1.928, -12.314], [-2.028, 6.05, -12.278], [-5.358, 8.221, -12.107], [-3.804, 10.505, -11.844], [-3.755, 3.951, -11.568], [-0.017, 4.272, -11.564], [-5.577, 6.801, -9.556], [-1.975, 6.677, -9.532], [-7.573, 5.572, -9.544], [-3.843, 5.181, -9.559], [1.862, 6.793, -9.476], [-0.005, 5.397, -9.423], [-1.948, 8.06, -7.634], [-5.652, 8.107, -7.632], [-1.921, 2.707, -7.573], [-3.781, 9.49, -7.702], [-3.849, 3.993, -7.592], [0.014, 4.005, -7.592], [-1.92, 6.726, -5.723], [-5.705, 6.755, -5.727], [-1.898, 1.332, -5.698], [-3.826, 5.382, -5.717], [-7.602, 5.385, -5.736], [-0.001, 5.389, -5.711], [-3.81, 4.041, -3.81], [-3.81, 9.429, -3.81], [0.0, 4.041, -3.81], [-1.905, 8.082, -3.81], [-5.715, 8.082, -3.81], [-1.905, 2.694, -3.81], [-1.905, 6.735, -1.905], [-5.715, 6.735, -1.905], [-1.905, 1.347, -1.905], [-3.81, 5.388, -1.905], [-3.81, 10.776, -1.905], [0.0, 5.388, -1.905], [-3.81, 4.041, 0.0], [-3.81, 9.429, 0.0], [0.0, 4.041, 0.0], [-1.905, 8.082, 0.0], [-5.715, 8.082, 0.0], [-1.905, 2.694, 0.0], [-1.905, 6.735, 1.905], [-5.715, 6.735, 1.905], [-1.905, 1.347, 1.905], [-3.81, 5.388, 1.905], [-7.62, 5.388, 1.905], [0.0, 5.388, 1.905], [-3.81, 4.041, 3.81], [-3.81, 9.429, 3.81], [0.0, 4.041, 3.81], [-1.905, 8.082, 3.81], [-5.715, 8.082, 3.81], [-1.905, 2.694, 3.81], [-1.911, 6.73, 5.762], [-5.705, 6.751, 5.719], [-1.901, 1.335, 5.688], [-3.819, 5.379, 5.722], [-7.599, 5.392, 5.701], [-0.002, 5.387, 5.712], [-3.756, 9.432, 7.613], [0.001, 4.029, 7.619], [-3.848, 4.028, 7.64], [-1.926, 2.736, 7.536], [-5.679, 8.111, 7.61], [-1.906, 8.017, 7.724], [-3.738, 10.879, 9.401], [1.876, 6.72, 9.372], [-0.038, 5.363, 9.508], [-3.787, 5.288, 9.578], [-5.626, 6.838, 9.553], [-1.932, 6.72, 9.728], [-5.48, 8.32, 11.422], [-3.883, 10.02, 11.546], [-3.607, 3.894, 11.543], [0.112, 4.257, 11.622], [-1.392, 1.896, 12.042], [-5.584, 4.606, 12.608], [-2.205, 6.21, 12.626], [-5.034, 6.79, 13.107], [-2.211, 8.551, 14.351], [1.322, 6.278, 14.399], [0.119, 4.335, 14.723], [1.219, 2.003, 15.53], [-2.336, 4.582, 15.827], [-4.324, 9.987, 15.953], [-0.523, 7.404, 16.309], [-3.821, 6.912, 17.245], [0.367, 4.475, 17.666], [-1.343, 1.967, 17.823], [-5.449, 4.568, 18.076], [-4.301, 10.166, 19.447], [-0.469, 7.448, 19.65], [-6.152, 7.49, 19.705], [-2.364, 4.779, 19.509], [-3.253, 7.455, 21.289], [0.425, 4.79, 21.362], [-5.205, 4.732, 21.259], [-1.465, 2.079, 21.226], [-6.168, 7.484, 23.058], [-2.347, 4.832, 22.918], [-4.255, 10.195, 22.884], [-0.418, 7.543, 23.14], [-5.301, 4.821, 24.812], [-1.339, 2.042, 24.79], [-3.341, 7.547, 24.701], [0.572, 4.799, 24.715], [-4.223, 10.251, 26.518], [-0.402, 7.524, 26.551], [-6.12, 7.555, 26.458], [-2.326, 4.842, 26.271]]}, "structure_relaxed_in_r2scan": {"lattice_angstrom": [[3.81, 5.388, 0.0], [-7.62, 5.388, 0.0], [-0.593, 3.004, 43.86]], "species": ["Sn", "Sn", "Sn", "Sn", "Sn", "Sn", "La", "La", "La", "S", "S", "S", "S", "S", "Zn", "Zn", "S", "Zn", "Zn", "Zn", "Zn", "S", "S", "S", "S", "S", "S", "Zn", "Zn", "Zn", "S", "S", "S", "Zn", "Zn", "Zn", "S", "S", "S", "Zn", "Zn", "Zn", "S", "S", "S", "Zn", "Zn", "Zn", "S", "S", "S", "Zn", "Zn", "Zn", "S", "S", "S", "Zn", "Zn", "Zn", "S", "S", "S", "Zn", "Zn", "Zn", "S", "S", "S", "Zn", "Zn", "Zn", "Zn", "S", "Zn", "Zn", "S", "S", "Zn", "S", "S", "S", "La", "Zn", "La", "S", "S", "S", "Zn", "Sn", "Sn", "La", "La", "Sn", "Sn", "Sn", "Sn", "Sn", "Sn", "La", "La", "Sn", "Sn", "Sn", "Sn", "Sn", "Sn", "La", "La", "Sn", "Sn", "Sn", "Sn", "Sn", "Sn", "La", "La"], "cartesian_positions_angstrom": [[-2.268, 4.056, -15.112], [2.317, 4.902, -15.045], [-0.176, 6.895, -15.02], [0.432, 2.145, -15.026], [-4.634, 5.898, -14.613], [-2.831, 8.48, -14.671], [-1.824, 1.915, -12.241], [-2.054, 6.023, -12.321], [-5.377, 8.185, -12.166], [-3.814, 10.447, -11.815], [-3.734, 3.956, -11.507], [-0.003, 4.285, -11.533], [-5.6, 6.8, -9.575], [-1.971, 6.698, -9.554], [-7.582, 5.525, -9.544], [-3.835, 5.197, -9.54], [1.862, 6.765, -9.421], [-0.021, 5.392, -9.422], [-1.942, 8.054, -7.644], [-5.66, 8.095, -7.654], [-1.927, 2.713, -7.561], [-3.78, 9.477, -7.68], [-3.85, 4.005, -7.572], [0.007, 4.007, -7.585], [-1.916, 6.728, -5.719], [-5.71, 6.759, -5.728], [-1.901, 1.332, -5.686], [-3.828, 5.397, -5.71], [-7.603, 5.387, -5.734], [-0.001, 5.391, -5.711], [-3.81, 4.041, -3.81], [-3.81, 9.429, -3.81], [0.0, 4.041, -3.81], [-1.905, 8.082, -3.81], [-5.715, 8.082, -3.81], [-1.905, 2.694, -3.81], [-1.905, 6.735, -1.905], [-5.715, 6.735, -1.905], [-1.905, 1.347, -1.905], [-3.81, 5.388, -1.905], [-3.81, 10.776, -1.905], [0.0, 5.388, -1.905], [-3.81, 4.041, 0.0], [-3.81, 9.429, 0.0], [0.0, 4.041, 0.0], [-1.905, 8.082, 0.0], [-5.715, 8.082, 0.0], [-1.905, 2.694, 0.0], [-1.905, 6.735, 1.905], [-5.715, 6.735, 1.905], [-1.905, 1.347, 1.905], [-3.81, 5.388, 1.905], [-7.62, 5.388, 1.905], [0.0, 5.388, 1.905], [-3.81, 4.041, 3.81], [-3.81, 9.429, 3.81], [0.0, 4.041, 3.81], [-1.905, 8.082, 3.81], [-5.715, 8.082, 3.81], [-1.905, 2.694, 3.81], [-1.908, 6.728, 5.746], [-5.706, 6.746, 5.713], [-1.9, 1.333, 5.684], [-3.818, 5.384, 5.716], [-7.6, 5.393, 5.697], [-0.002, 5.391, 5.704], [-3.76, 9.425, 7.595], [0.003, 4.02, 7.592], [-3.843, 4.023, 7.623], [-1.92, 2.73, 7.536], [-5.679, 8.098, 7.609], [-1.907, 8.014, 7.705], [-3.739, 10.861, 9.387], [1.882, 6.706, 9.351], [-0.031, 5.348, 9.489], [-3.778, 5.269, 9.569], [-5.622, 6.821, 9.539], [-1.925, 6.71, 9.68], [-5.457, 8.302, 11.428], [-3.862, 9.993, 11.516], [-3.598, 3.886, 11.521], [0.148, 4.259, 11.579], [-1.366, 1.912, 12.026], [-5.567, 4.627, 12.588], [-2.264, 6.289, 12.586], [-5.028, 6.79, 13.122], [-2.248, 8.583, 14.327], [1.412, 6.22, 14.386], [0.123, 4.268, 14.563], [1.218, 2.122, 15.864], [-2.226, 4.63, 15.88], [-4.263, 10.071, 15.979], [-0.448, 7.46, 16.226], [-3.595, 7.14, 17.545], [0.39, 4.585, 17.72], [-1.388, 2.031, 17.882], [-5.378, 4.604, 18.046], [-4.269, 10.14, 19.558], [-0.462, 7.471, 19.667], [-6.172, 7.496, 19.665], [-2.363, 4.82, 19.647], [-3.319, 7.46, 21.352], [0.45, 4.766, 21.401], [-5.243, 4.719, 21.285], [-1.446, 2.092, 21.288], [-6.206, 7.496, 23.052], [-2.368, 4.791, 23.009], [-4.244, 10.213, 22.998], [-0.429, 7.503, 23.124], [-5.332, 4.706, 24.871], [-1.388, 2.02, 24.842], [-3.393, 7.456, 24.615], [0.532, 4.753, 24.704], [-4.269, 10.201, 26.537], [-0.482, 7.478, 26.657], [-6.12, 7.481, 26.424], [-2.371, 4.827, 26.299]]}}], "notes_on_the_results": {"notes": ["in cell 1 the two interfaces together are rich in the semiconductor's anions, as the search could choose among a face's endings and add atoms; a real contact with fewer to draw on could have another barrier", "in its cell the two crystals have mixed, so the interface isn't abrupt: the barrier there is that of the mixed layer found, and not of the contact's own crystal and face, and the interface energy includes the heat of that reaction, as far as this thin cell and short search let it go", "the search could add or remove atoms at the chemical potentials given, as if from a reservoir, and the interface energy includes what that gained; had the two crystals been their only source, with pure elements left over, the same cells would give 0.65 J/m², or less if those elements reacted in turn", "the calculated gap is 0.2 to 0.4 eV narrower than the measured one"]}, "run_times": ["structure search with the learned potential PET-MAD (117 atoms): 382 s on 16 vCPUs (AMD EPYC).", "r²SCAN relaxation in our DFT code (117 atoms): 241 s on 16 vCPUs (Intel Xeon).", "r²SCAN single point in our DFT code (117 atoms): 422 s on 16 vCPUs (AMD EPYC)."]}